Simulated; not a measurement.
{"material": "amorphous B₆₀N₂₇H₈Si₅ at 2.475 g/cm³", "nominal_atomic_percent": {"B": 60.0, "H": 8.0, "N": 27.0, "Si": 5.0}, "how_its_cells_were_made": "Learned potentials (NEPs) cooled 6 melts of about 106 atoms (starting temperature 3500 to 4000 K) at 7.6 to 32 K/ps, at the stated density. Of several coolings of each, the amorphous one of lowest energy was annealed by the learned potential PET-MAD. The amorphous ones were 6 from NEP89. VASP, in r²SCAN+rVV10 without spin, then relaxed each glass's atoms at 0 K. Springs hindered gas molecules from forming while it was hot. The density is an input. So fast a quench leaves far more dangling bonds than a real film has, and the composition may really crystallise or unmix.", "cell": "Number 4 of 6. One cell's values scatter about the glass's.", "atoms_in_the_cell": {"B": 62, "H": 8, "N": 28, "Si": 5}, "structure": {"method": "A learned potential's quench, last relaxed in r²SCAN+rVV10 by our DFT code.", "cubic_cell_side_angstrom": 9.331, "positions_angstrom": {"B": [[4.58, 7.47, 1.53], [0.29, 8.1, 1.34], [3.48, 1.28, 8.31], [3.46, 5.83, 5.03], [1.19, 2.16, 6.5], [7.14, 2.33, 6.69], [6.8, 0.5, 5.01], [5.42, 1.42, 4.44], [3.16, 8.73, 6.1], [4.73, 1.57, 7.04], [7.02, 3.91, 1.82], [2.27, 4.57, 4.58], [8.02, 6.31, 4.27], [1.03, 6.45, 6.56], [4.31, 9.25, 7.48], [2.65, 9.05, 7.85], [1.47, 0.36, 6.52], [7.99, 7.67, 5.89], [8.69, 8.31, 4.47], [1.63, 1.17, 8.04], [6.85, 2.38, 4.95], [6.7, 9.32, 7.62], [3.14, 4.0, 7.31], [2.13, 2.87, 8.06], [2.74, 7.11, 6.01], [2.37, 6.68, 1.93], [6.28, 3.78, 6.23], [1.76, 6.21, 4.96], [2.36, 6.56, 7.58], [6.32, 8.14, 3.26], [3.97, 6.05, 6.73], [7.99, 3.96, 8.95], [7.85, 0.22, 0.56], [0.76, 4.91, 5.49], [8.32, 6.27, 0.52], [1.85, 1.46, 3.12], [1.88, 3.68, 6.11], [4.26, 6.74, 3.86], [8.99, 4.96, 4.05], [0.09, 3.7, 6.46], [4.65, 3.3, 6.57], [3.53, 5.52, 0.05], [5.68, 8.94, 0.73], [7.97, 3.74, 7.28], [4.43, 0.47, 5.69], [6.4, 5.45, 6.22], [4.18, 2.08, 5.47], [7.09, 6.48, 1.75], [0.19, 1.79, 3.18], [3.76, 0.83, 1.37], [0.29, 8.64, 5.94], [3.47, 4.25, 5.72], [8.56, 7.76, 8.27], [5.3, 3.18, 4.78], [5.98, 7.45, 5.64], [9.24, 0.94, 8.02], [8.81, 2.23, 7.08], [5.73, 7.05, 8.37], [5.18, 5.25, 1.1], [1.05, 4.67, 0.39], [8.54, 0.41, 2.94], [1.5, 6.97, 9.13]], "H": [[0.07, 2.58, 2.24], [5.23, 1.24, 3.27], [7.49, 6.67, 3.18], [2.25, 4.14, 3.47], [0.15, 2.36, 4.26], [0.36, 5.03, 3.03], [5.03, 3.89, 3.86], [7.54, 5.94, 7.93]], "N": [[7.19, 6.39, 5.49], [5.41, 6.51, 6.86], [5.42, 7.58, 4.24], [9.16, 7.51, 6.85], [3.68, 6.79, 2.54], [7.47, 9.12, 3.8], [8.97, 4.89, 0.3], [6.83, 8.75, 6.16], [0.11, 7.34, 0.1], [3.31, 5.36, 7.91], [6.95, 3.36, 0.43], [8.73, 9.15, 1.59], [6.58, 0.78, 0.9], [6.14, 7.73, 1.82], [2.45, 7.78, 8.53], [7.34, 6.73, 8.55], [4.3, 8.91, 1.26], [4.78, 6.46, 0.26], [8.11, 9.23, 8.42], [2.09, 5.87, 0.68], [4.08, 4.38, 0.93], [1.28, 7.6, 2.26], [6.23, 1.49, 7.58], [5.55, 8.59, 8.35], [2.81, 1.67, 2.07], [4.22, 1.81, 0.23], [1.69, 3.42, 0.1], [6.36, 5.2, 1.88]], "Si": [[6.0, 2.04, 9.28], [3.12, 3.0, 0.98], [2.52, 1.13, 4.99], [0.62, 7.07, 3.73], [7.99, 3.26, 3.51]]}}, "density": {"method": "It's an input.", "g_per_cm3": 2.47}, "pressure": {"method": "The static pressure at that density, in r²SCAN+rVV10 by our DFT code.", "known_error": "It was within 1.5 GPa of VASP's in 19 films. It depends on the quench, and isn't a prediction of a deposited film's stress.", "gpa": 1.8}, "thermal_conductivity": {"method": "Calculated by the harmonic theory of Allen and Feldman, in r²SCAN+rVV10 without spin, by our plane-wave PAW DFT code. That relaxed the cell's atoms again at its volume, to 0.003 eV/Å, and found its force constants by perturbation theory, at 500 eV and the k-point (¼, ¼, ¼). They were interpolated to 4×4×4 wavevectors. The long-ranged forces of the Born charges are left out in this cell, and the levels there are smeared by 0.05 eV. A mode's diffusivity sums its couplings to the others by the heat flux, and we gave that sum's delta function a Gaussian's standard deviation of 2.3 meV, which is four spacings of the lower half of the modes. The modes have Bose–Einstein statistics, and the structure is frozen at every temperature. Anharmonicity, the long free paths of sound waves, any electrons' heat and a film's interfaces are left out.", "known_error": "It failed its check, and can read far too low. For 17 films of silicon nitride, silicon and carbon at room temperature, it gave a median 0.7 of the measured value, and 0.4 to 1.0 for eight in ten. It told them apart no better than one constant does. Hydrogenated silicon came out at a third of the measured value, and a bulk diamond-like carbon at under a tenth. Three carbon films read 0.8 to 1.5 at room temperature, and 0.4 to 0.9 at 100 K.", "cautions": ["Some of these results are doubtful; see the notes after them."], "at_300_k_w_per_m_k": 1.42, "along_x_y_and_z_at_300_k_w_per_m_k": [1.65, 1.43, 1.19], "by_temperature_w_per_m_k": {"100 K": 0.416, "150 K": 0.724, "200 K": 1.0, "250 K": 1.24, "300 K": 1.42, "400 K": 1.68, "500 K": 1.85, "600 K": 1.95}, "notes_on_the_results": {"cautions": ["In this cell, halving or doubling the Gaussian changes the value at 100 K by 25%.", "Its response to a field was very uneven, or off by over 10% by the program's estimate, so it was run again without the field."]}}, "run_times": ["r²SCAN+rVV10 relaxation, perturbation theory with a field and Allen–Feldman sums in our DFT code (103 atoms): 408 s on 16 vCPUs (AMD EPYC).", "r²SCAN+rVV10 relaxation, perturbation theory and Allen–Feldman sums in our DFT code (103 atoms): 282 s on 16 vCPUs (AMD EPYC)."]}